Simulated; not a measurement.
{"formula": "Na2Mo3Te3O16", "space_group": "C2", "property": "elastic stiffness", "method": {"name": "r²SCAN, from the stresses under strains of about 1% with the atoms relaxed, at 0 K", "program": "dft", "known_error": "In our tests of r²SCAN on semiconductors and insulators without moments, the bulk modulus was typically 6% from the measured one (167 crystals), and the shear modulus 4%, mostly too high (57)."}, "notes": ["The constants are the independent ones, in Voigt's notation, with x along a and y in the plane of a and b.", "The first three moduli are a polycrystal's, as Hill's means of Reuss's and Voigt's bounds, and they give the sound speeds and the Debye temperature. The hydrostatic bulk modulus is a single crystal's, in the limit of zero pressure. The minimum conductivity is Cahill's estimate of what vibrations alone would carry in the same solid fully disordered, at high temperature, and isn't the crystal's.", "An elastically stable crystal can still have unstable vibrations.", "The values leave out spin–orbit coupling.", "The remaining notes are on the crystal's structure and ground state.", "The gap in r²SCAN is typically 20 to 30% too narrow, by our tests."], "values": {"bulk_modulus_GPa": 34.9, "shear_modulus_GPa": 20.7, "young_modulus_GPa": 51.9, "poisson_ratio": 0.25, "elastically_stable": true, "elastic_constants_GPa": {"C11": 55.4, "C12": 25.0, "C13": 27.6, "C22": 60.5, "C23": 17.6, "C33": 58.7, "C44": 20.1, "C55": 27.1, "C66": 26.4, "C15": -6.2, "C25": 2.0, "C35": -2.0, "C46": 4.7}, "density_g_per_cm3": 4.78, "hydrostatic_bulk_modulus_GPa": 34.8, "bulk_modulus_bounds_GPa": [34.8, 35.0], "shear_modulus_bounds_GPa": [19.8, 21.7], "universal_anisotropy_index": 0.49, "bulk_over_shear_modulus": 1.68, "young_moduli_along_x_y_z_GPa": [36.0, 47.8, 44.4], "linear_compressibilities_along_x_y_z_per_TPa": [8.83, 9.91, 9.98], "longitudinal_sound_speed_km_per_s": 3.62, "transverse_sound_speed_km_per_s": 2.08, "mean_sound_speed_km_per_s": 2.31, "debye_temperature_K": 285, "minimum_lattice_thermal_conductivity_W_per_m_K": 0.74}, "structure": {"cell": {"a": 10.382, "b": 11.29, "c": 7.301, "beta": 127.9}, "sites": [["Na", "2a", 0, 0, 0], ["Na", "2b", 0, 0.3991, 0.5], ["Mo", "2a", 0, 0.4961, 0], ["Mo", "4c", 0.227, 0.6572, 0.4795], ["Te", "2b", 0, 0.9078, 0.5], ["Te", "4c", 0.2194, 0.7454, 1.0005], ["O", "4c", 0.0274, 0.6504, 0.8388], ["O", "4c", 0.0529, 0.4028, 0.8673], ["O", "4c", 0.0629, 0.1595, 0.3244], ["O", "4c", 0.0977, 0.8863, 0.8427], ["O", "4c", 0.1622, 0.794, 0.5693], ["O", "4c", 0.1871, 0.5541, 0.6126], ["O", "4c", 0.2153, 0.5432, 0.2643], ["O", "4c", 0.2416, 0.7848, 0.2656]], "relaxed_in": "r²SCAN", "starting_structure": "a measured one from the Crystallography Open Database"}, "ground_state": {"method": "r²SCAN", "program": "dft", "energy_above_hull_meV_per_atom": 9, "magnetic_order": "none"}, "run_times": {"this_property": ["r²SCAN relaxation in a fixed cell for the elastic constants, 9 runs (24 atoms, 60 k-points): from 19 s (3 steps) to 82 s (11 steps) on 16 vCPUs (AMD EPYC), summing to 7.3 min."]}}